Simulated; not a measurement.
{"reaction": "Sn(OH)4 → Sn(OH)3 + OH", "what": "Loss of OH from tetrahydroxotin as a radical, in the gas", "ligands": {"OH": "hydroxo"}, "about": "Each species is calculated as one uncharged molecule in vacuum, in its lowest form found, whatever its form in a real solid, liquid or vapour. Molecules are chosen to fill series, and some have never been made.", "series": ["Loss of OH from M(OH)4 as a radical, in the gas", "Loss of X from Sn(OH)3X as a radical, in the gas", "Loss of X from SnX4 as a radical, in the gas", "Loss of OH from Sn(OH)3Z as a radical, in the gas", "Loss of OH from Sn(OH)Z3 as a radical, in the gas", "Loss of OH from Sn(OH)ₙMe₄₋ₙ as a radical, in the gas", "Loss of OH from Sn(OH)ₙF₄₋ₙ as a radical, in the gas", "Loss of OH from Sn(OH)ₙ(NMe2)₄₋ₙ as a radical, in the gas", "Loss of OH from Sn(OH)ₙCl₄₋ₙ as a radical, in the gas", "Loss of OH from Sn(OH)ₙ as a radical, in the gas"], "method": {"program": "The DFT code, in Gaussian basis sets, with all electrons and scalar relativity (X2C).", "structures": "Shapes, conformers and spins were searched with the learned potential OrbMol-v2. The lowest few of each spin were then relaxed in PBE0-D3(BJ), which also gave the harmonic vibrations. That used x2c-TZVPPall on C and H, and the energies' basis on other atoms.", "energies": "Single points on those structures, each with a search for lower electronic states, in x2c-TZVPPall (quadruple zeta from K on) with added diffuse functions, and with no counterpoise correction. Open shells are unrestricted, and so is a singlet where that lowers it. Each species has the spin that is lowest in ωB97M-V, which is the main method. ωB97M(2) is a double hybrid.", "CCSD(T)": "On restricted Hartree–Fock orbitals, in x2c-TZVPPall, plus MP2's change on going to x2c-QZVPPall with added diffuse functions. Hf to Hg instead have cc-pwCVTZ-PP and cc-pwCVQZ-PP, with core potentials. The valence is correlated, with any shells just under it, and the rest is frozen. It isn't extrapolated to a complete basis.", "thermal_terms": "An ideal gas at 1 bar, of rigid rotors with PBE0-D3(BJ)'s unscaled harmonic vibrations. The entropy of modes under about 100 cm⁻¹ is damped by Grimme's formula. Only one conformer counts, so entropies and free energies of floppy molecules are rough. All the methods share these terms, and the spin–orbit shift.", "charges_and_bond_orders": "Intrinsic charges and spin populations come from the DFT code's own form of intrinsic atomic orbitals, and bond orders are Wiberg–Mayer indices in similar orbitals.", "spin_orbit_coupling": "Its shift is that of self-consistent two-component PBE0, in a triple-zeta basis with spin–orbit core potentials on heavy atoms. A light degenerate radical has its first-order lowering instead, and a free F, Cl or Br atom has its hydride's shift plus that lowering (an atom's from the DFT code's built-in PBE atom)."}, "check_against_measurements": "This reaction counts as unchecked, as the check had too few cases like it. On 36 measured main-group bond enthalpies (nearly all to H, halogens or alkyls, and none of them to Ga or In), ωB97M-V is off by a mean of 10 kJ/mol (3.1%), and passes the marks that were set beforehand.", "check_of_the_search": "Of 139 random reactions that were searched again, with 2.5 times the effort and other random starts, 0 of 263 species and 2 of 32 saddles came out over 4 kJ/mol lower. The largest fall in a barrier was 41 kJ/mol (13%). The reaction enthalpies moved by a mean of 0.1 kJ/mol (0.04%). That leaves out 1 whose repeat hadn't ended.", "products_less_reactants": {"enthalpy_at_298_K_kJ_per_mol": {"ωB97M-V": 368.4, "PBE0-D3(BJ)": 354.4, "r²SCAN-D4": 350.7, "ωB97M(2)": 377.0, "CCSD(T)": 377.7}, "agreement": "The 5 values agree on its sign. They span 27 kJ/mol, or 7% of ωB97M-V's.", "its_parts_kJ_per_mol": {"ωB97M-V electronic energy": 380.5, "spin–orbit shift": -1.0, "PBE0-D3(BJ) zero-point energy": -16.5, "heating to 298 K": 5.4}, "PBE0-D3(BJ)_entropy_at_298_K_J_per_mol_K": 165, "ωB97M-V_Gibbs_energy_at_1_bar_kJ_per_mol": {"298 K": 319, "500 K": 287, "700 K": 256}, "D3(BJ)_dispersion's_part_of_PBE0's_value_kJ_per_mol": 3.4}, "the_broken_bond_in_PBE0-D3(BJ)": {"ligand": "OH", "distances_Å": {"Sn–O": 1.945}, "bond_order": 0.75, "relaxed_force_constant_N_per_m": 346, "ligand's_intrinsic_charge_e": -0.47, "ligand's_Bader_charge_e": -0.62, "electronic_energy_to_part_the_unrelaxed_fragments_kJ_per_mol": 376, "their_relaxation_afterwards_kJ_per_mol": {"the rest": -11, "the ligand": 0}}, "ceilings_on_the_rate": {"method": "A rough ceiling, as no path was searched: the equilibrium constant, times the rate at which the two products would rejoin if every collision of hard spheres 5 Å across did so, and at most kT/h. A barrier to rejoining, a change of spin or the need to line up makes the real rate lower, perhaps by powers of ten. It's the forward rate alone, in the high-pressure limit, so a small molecule at a reactor's pressure can be far slower, and a surface far faster. The rates aren't checked against measurements, and an error of 10 kJ/mol changes one 8-fold at 300 °C. The methods share their entropies, whose error can be tenfold too, and isn't in the spread.", "200 °C": {"log10_of_the_rate_per_s": {"ωB97M-V": -22.2, "PBE0-D3(BJ)": -20.6, "r²SCAN-D4": -20.2, "ωB97M(2)": -23.1, "CCSD(T)": -23.2}, "spread_across_methods_in_powers_of_ten": 3.0, "in_ωB97M-V": {"set_by": "the products' parting", "ΔH_kJ_per_mol": 368, "log10_of_the_prefactor_of_exp(−ΔH/RT)_per_s": 18.5}}, "300 °C": {"log10_of_the_rate_per_s": {"ωB97M-V": -15.2, "PBE0-D3(BJ)": -13.9, "r²SCAN-D4": -13.6, "ωB97M(2)": -15.9, "CCSD(T)": -16.0}, "spread_across_methods_in_powers_of_ten": 2.5, "in_ωB97M-V": {"set_by": "the products' parting", "ΔH_kJ_per_mol": 368, "log10_of_the_prefactor_of_exp(−ΔH/RT)_per_s": 18.4}}, "400 °C": {"log10_of_the_rate_per_s": {"ωB97M-V": -10.3, "PBE0-D3(BJ)": -9.2, "r²SCAN-D4": -8.9, "ωB97M(2)": -10.9, "CCSD(T)": -11.0}, "spread_across_methods_in_powers_of_ten": 2.1, "in_ωB97M-V": {"set_by": "the products' parting", "ΔH_kJ_per_mol": 367, "log10_of_the_prefactor_of_exp(−ΔH/RT)_per_s": 18.2}}}, "species": [{"species": "Sn(OH)4", "name": "tetrahydroxotin", "formula": "H4O4Sn", "spin": "singlet", "starts_relaxed": {"by the learned potential": 32, "by DFT, until clearly higher": 1}, "in_PBE0-D3(BJ)": {"bonds_to_the_centre": [{"ligand": "OH", "count": 4, "distances_Å": {"Sn–O": 1.945}, "bond_order": 0.75, "relaxed_force_constant_N_per_m": 346, "ligand's_intrinsic_charge_e": -0.47}], "angles_degrees": {"O–Sn–O": [106, 116]}, "centre's_charge_e": {"intrinsic": 1.89, "Bader": 2.48}, "dipole_moment_D": 0.01, "highest_filled_level_eV": -9.19, "orbital_gap_eV": 7.34, "zero_point_energy_kJ_per_mol": 139.0, "entropy_at_298_K_J_per_mol_K": 380, "strongest_harmonic_infrared_bands_[cm⁻¹,km/mol]": [[212, 111], [253, 169], [655, 236], [873, 290], [3898, 318]], "atoms_Å": "Sn 0.000 0.000 0.000; O -1.399 0.254 1.327; H -1.698 -0.574 1.709; O -0.589 -0.080 -1.852; H -0.525 0.768 -2.296; O 1.169 1.548 0.134; H 1.111 1.981 0.988; O 0.816 -1.722 0.389; H 1.115 -2.175 -0.403"}}, {"species": "Sn(OH)3", "name": "trihydroxotin", "formula": "H3O3Sn", "spin": "doublet", "⟨S²⟩_in_ωB97M-V": 0.757, "starts_relaxed": {"by the learned potential": 40, "by DFT, until clearly higher": 4}, "in_PBE0-D3(BJ)": {"bonds_to_the_centre": [{"ligand": "OH", "count": 3, "distances_Å": {"Sn–O": 1.972}, "bond_order": 0.8, "relaxed_force_constant_N_per_m": 283, "ligand's_intrinsic_charge_e": -0.46}], "angles_degrees": {"O–Sn–O": [105, 106]}, "centre's_charge_e": {"intrinsic": 1.38, "Bader": 1.81}, "centre's_intrinsic_spin_population": 0.57, "dipole_moment_D": 1.9, "highest_filled_level_eV": -6.86, "orbital_gap_eV": 2.94, "zero_point_energy_kJ_per_mol": 100.0, "entropy_at_298_K_J_per_mol_K": 361, "strongest_harmonic_infrared_bands_[cm⁻¹,km/mol]": [[587, 25], [596, 221], [812, 40], [822, 139], [3885, 241]], "atoms_Å": "Sn 0.000 0.000 0.000; O 0.041 1.365 -1.423; H 0.825 1.919 -1.396; O 0.592 0.929 1.636; H 0.286 0.510 2.444; O -1.906 -0.415 0.289; H -2.398 -0.538 -0.526"}}, {"species": "OH", "name": "hydroxyl radical", "formula": "HO", "smiles": "[OH]", "spin": "doublet", "⟨S²⟩_in_ωB97M-V": 0.753}], "run_times": ["search over shapes, conformers and spins, with the learned potential OrbMol-v2, 3 runs (2 to 9 atoms): 14 to 81 s each on 4 vCPUs (AMD EPYC, Intel Xeon).", "PBE0-D3(BJ) relaxations and vibrations, in the DFT code, 3 runs (2 to 9 atoms): 5 to 375 s each on 4 vCPUs (AMD EPYC).", "single points in four functionals, with PBE0's charges and bond orders, in the DFT code, 3 runs (2 to 9 atoms): 8 to 79 s each on 4 vCPUs (AMD EPYC).", "PBE0 single points without and with spin–orbit coupling, in the DFT code, 3 runs (2 to 9 atoms): 4 to 38 s each on 4 vCPUs (AMD EPYC).", "CCSD(T) in a triple-zeta basis, and MP2 in a quadruple-zeta one, in the DFT code (9 atoms): 33 s on 16 vCPUs (AMD EPYC).", "CCSD(T) in a triple-zeta basis, and MP2 in a quadruple-zeta one, in the DFT code (7 atoms): 89 s on 8 vCPUs (AMD EPYC).", "CCSD(T) in a triple-zeta basis, and MP2 in a quadruple-zeta one, in the DFT code (2 atoms): 3 s on 4 vCPUs (AMD EPYC).", "PBE0-D3(BJ) single points of the two unrelaxed fragments, in the DFT code (7 atoms): 7 s on 4 vCPUs (AMD EPYC)."]}